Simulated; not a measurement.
{"formula": "CsTl2U3S8", "space_group": "Cm", "property": "orbital make-up of the electronic states", "method": {"name": "r²SCAN+rVV10, with Löwdin's projections of the states", "program": "our DFT code", "known_error": "In our tests on 61 crystals, our DFT code and VASP agreed within 0.05 eV on a centre and 1 point on a share nine times in ten, but another choice of orbitals often changes a share by 10 to 60% of itself, and typically moves a centre by 0.1 eV, or by 0.3 for an early metal's d and 0.7 for a metal's p."}, "notes": ["Our DFT code projects the states on free atoms' orbitals, made orthogonal by Löwdin's method, and our own script averages over energy, so counts and shares are approximate.", "A shell's centre is the mean energy of the middle 80% of its filled states, over all its element's atoms, and its marks are the means around their 10% and 90% points. Its count includes its share of the bonds, so a formally empty shell has one too.", "Energies are from the valence-band top, and states are counted down to −12 eV, or −17 for Cs 5p, Tl 6s, Tl 6p, U 6d and S 3p. A shell may have gaps between its marks, so its centre is a mean and needn't be a level. Weight in a distant band can pull a mark far out, and the centre too.", "In reality the 5f states of U are much changed by spin–orbit coupling and by correlation, which are left out, so their figures are only a rough guide.", "The shares of the highest filled and the lowest empty state are means over any states that are degenerate with them. Those within 0.3 eV can differ, since a flatter band nearby can outweigh that state.", "The rest of the states lies in shells that aren't named, such as most elements' outer s, or in no orbital, as between the atoms. Most metals' empty p shells aren't projected on, so their neighbours' counts and shares take in part of that weight.", "The empty d shell of Cs isn't projected on, so the other atoms' shares take in part of that weight.", "The d shell of U is wide enough to take in part of the neighbours' states, so its weight in the filled states can be too high.", "These states are calculated without spin–orbit coupling, which would split Cs 5p and Tl 6p.", "The remaining notes are on the crystal's structure and ground state.", "A partly filled 5f shell has several states in r²SCAN, and a calculation can end in one that is up to 0.1 eV per atom above the lowest, with another gap and another ranking of the magnetic orders. An order of the 5f electrons can distort a crystal far more here than it really does: in our tests it strained a cubic one by 3.5%.", "The ground state's moments on uranium are the spins alone, without the orbital moments that spin–orbit coupling brings. The real moments on uranium, and their order, may be quite different, or they may vanish.", "r²SCAN puts the filled 5f levels of uranium too high and the empty ones too low, so the real gap may be much wider than r²SCAN's.", "The ground state's two gaps alone don't show whether spin–orbit coupling has inverted the bands.", "With spin–orbit coupling a gap in r²SCAN+rVV10 is usually too narrow, unless the bands are inverted, so it needn't be nearer the real one than the gap without.", "r²SCAN+rVV10 can choose the wrong magnetic order, or give one to a crystal that really has none."], "caution": "The crystal's structure or ground state is in some doubt; see the notes after the results.", "structure": {"cell": {"a": 13.795, "b": 8.178, "c": 10.2, "beta": 128.36}, "sites": [["Cs", "2a", 0, 0, 0], ["Tl", "2a", 0.2897, 0, 0.9618], ["Tl", "2a", 0.6254, 0, 0.1741], ["U", "2a", 0.2829, 0, 0.545], ["U", "4b", 0.0283, 0.2519, 0.5341], ["S", "2a", 0.0225, 0, 0.6937], ["S", "2a", 0.0337, 0, 0.3606], ["S", "2a", 0.5287, 0, 0.7177], ["S", "2a", 0.5378, 0, 0.3761], ["S", "4b", 0.2749, 0.2236, 0.7237], ["S", "4b", 0.2829, 0.22, 0.3557]], "relaxed_in": "r²SCAN+rVV10", "starting_structure": "a calculated one from the Alexandria database"}, "values": {"filled_shells": {"Cs 5p": {"electrons_per_atom": 6.0, "centre_eV": -8.5, "lower_mark_eV": -8.6, "upper_mark_eV": -8.3}, "Tl 6s": {"electrons_per_atom": 1.9, "centre_eV": -4.81, "lower_mark_eV": -6.2, "upper_mark_eV": -1.4}, "Tl 6p": {"electrons_per_atom": 0.9, "centre_eV": null, "lower_mark_eV": null, "upper_mark_eV": -1.4}, "U 6d": {"electrons_per_atom": 2.4, "centre_eV": null, "lower_mark_eV": null, "upper_mark_eV": -2.2}, "U 5f": {"electrons_per_atom": 2.8, "centre_eV": -1.05, "lower_mark_eV": -2.6, "upper_mark_eV": -0.1}, "S 3p": {"electrons_per_atom": 4.5, "centre_eV": -2.66, "lower_mark_eV": -4.0, "upper_mark_eV": -1.5}}, "shares_within_0.3_eV_of_the_valence_band_top_percent": {"U 5f": 89, "S 3p": 4, "U 6d": 4, "Tl 6p": 1, "the rest": 2}, "shares_within_0.3_eV_of_the_conduction_band_bottom_percent": {"U 5f": 81, "U 6d": 9, "S 3p": 7, "Tl 6p": 1, "the rest": 3}, "shares_of_the_highest_filled_state_percent": {"U 5f": 84, "U 6d": 9, "S 3p": 5, "Tl 6p": 1, "the rest": 1}, "shares_of_the_lowest_empty_state_percent": {"U 5f": 82, "U 6d": 9, "S 3p": 5, "Tl 6p": 1, "the rest": 3}, "other_spins_edge_below_the_valence_band_top_eV": 1.03, "other_spins_edge_above_the_conduction_band_bottom_eV": 1.0, "top_and_bottom_have_opposite_spins": false}, "ground_state": {"method": "r²SCAN+rVV10", "program": "our DFT code", "energy_above_hull_meV_per_atom": 68, "magnetic_order": "ferromagnetic", "kind_of_order_is_decided_in_this_method": false}, "notes_on_the_results": {"notes": ["Part of Tl 6p lies far down, among the s bands, which pull its lower mark down to −12.1 eV, and can pull its centre too, which comes out at −3.93 eV, so neither is given as a value.", "Part of U 6d lies far down, among the s bands, which pull its lower mark down to −12.6 eV, and can pull its centre too, which comes out at −4.79 eV, so neither is given as a value.", "The highest energy at which Cs 5p holds most of the states is −8.42 eV, and the next band begins 2.30 eV above that.", "The remaining notes are on the crystal's structure and ground state.", "The crystal's relaxation moved far from the starting structure.", "The crystal's relaxation began in space group R3m with 14 atoms in the primitive cell, and didn't keep that symmetry."]}, "run_times": {"this_property": ["Our DFT code, r²SCAN+rVV10 single point with density of states (14 atoms, 5×5×5 k-mesh, 9×9×9 k-mesh for the density of states, spin-polarised): 10 min on 16 vCPUs (Intel Xeon)."]}}